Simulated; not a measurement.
{"formula": "RbCu2(SO4)2(OH)·H2O", "space_group": "Cm", "property": "magnetic ordering temperature, exchange couplings and magnons", "method": {"name": "r²SCAN+U (U = 3 eV on Cu) fit to collinear orders' energies, with a classical Monte Carlo", "program": "The DFT code and UppASD 6.0.2", "known_error": "Our tests had too few crystals with such spins to give its error."}, "notes": ["These values belong to the calculated collinear order, which may well not be the real one, and another order would have others.", "The couplings are from the energies of collinear orders, with the relaxed crystal held. 15 runs were made, in cells of up to 36 atoms. The k-meshes have 24 to 48 points.", "The magnons are from linear spin-wave theory without anisotropy.", "Without a U, this fit gave KCuF₃ five times its measured temperature, so with spins on Cu its temperatures may be far too high.", "The Curie–Weiss temperature is much rougher than an ordering temperature, and can have the wrong sign where couplings compete.", "A coupling's neighbours are the number of such pairs that an atom of its first site has, on average.", "With the same couplings, quantum spins S would have mean-field and Curie–Weiss temperatures (S + 1)/S times as large as these classical ones.", "With a U the couplings and magnons may still be too strong. Classical spins order too low, which can hide that in the temperature.", "The remaining notes are on the crystal's structure and ground state.", "In our tests on ten oxides and oxychlorides of divalent Cu, the gap in r²SCAN with a U missed measured ones by 0.4 eV on average, and was from 1.0 too narrow to 0.4 too wide.", "r²SCAN+U can choose the wrong magnetic order, or give one to a crystal that really has none."], "values": {"neel_temperature_K": 4.2, "mean_field_temperature_K": 7.0, "curie_weiss_temperature_K": -3.4, "model_keeps_the_order": true, "magnon_bandwidth_meV": 4.3, "fastest_magnon_speed_km_per_s": 1.3, "slowest_magnon_speed_km_per_s": 0.59, "mean_spins_with_what_they_induce_μB": {"Cu": 1.0}, "chief_couplings": [{"pair": "Cu–Cu", "distance_Å": 3.09, "neighbours": 1, "spins": "opposed", "J_meV": -0.36}, {"pair": "Cu–Cu", "distance_Å": 3.21, "neighbours": 1, "spins": "opposed", "J_meV": -0.71}, {"pair": "Cu–Cu", "distance_Å": 4.52, "neighbours": 2, "spins": "opposed", "J_meV": -0.11}, {"pair": "Cu–Cu", "distance_Å": 5.51, "neighbours": 2, "spins": "parallel", "J_meV": 0.13}, {"pair": "Cu–Cu", "distance_Å": 5.51, "neighbours": 2, "spins": "parallel", "J_meV": 0.11}, {"pair": "Cu–Cu", "distance_Å": 7.08, "neighbours": 2, "spins": "opposed", "J_meV": -0.03}]}, "structure": {"cell": {"a": 9.046, "b": 6.3, "c": 7.844, "beta": 116.7}, "sites": [["Rb", "2a", 0.0009, 0, -0.0011], ["Cu", "4b", 0.2476, 0.2453, 0.502], ["H", "2a", 0.1978, 0, 0.7087], ["H", "2a", 0.7976, 0, 0.2841], ["H", "2a", 0.9729, 0, 0.4834], ["S", "2a", 0.428, 0, 0.223], ["S", "2a", 0.5724, 0, 0.7752], ["O", "2a", 0.1528, 0, 0.5705], ["O", "2a", 0.3212, 0, 0.3211], ["O", "2a", 0.3303, 0, 0.017], ["O", "2a", 0.6703, 0, 0.9814], ["O", "2a", 0.68, 0, 0.6779], ["O", "2a", 0.8424, 0, 0.4229], ["O", "4b", 0.0353, 0.3056, 0.2819], ["O", "4b", 0.4653, 0.1943, 0.7156]], "relaxed_in": "r²SCAN+U (U = 3 eV on Cu)", "starting_structure": "a calculated one from the Materials Project"}, "ground_state": {"method": "r²SCAN+U", "program": "dft", "energy_above_hull_meV_per_atom": 0, "magnetic_order": "antiferromagnetic"}, "notes_on_the_results": {"notes": ["They are fitted to E = −Σ J e·e over pairs of unit vectors, so a positive J favours parallel spins. There are 7 couplings, out to 7.1 Å, which take in those of longer bonds. Of the couplings, 1 is too small to tell from none, and taken as none. The fit misses the energies by 0.00 meV per spin, where those energies span 1.6 meV per spin.", "All of one atom's couplings add up to: Cu +1.81 meV. In such a sum each counts as positive where it favours this order. In the model, parallel spins lie 1.3 meV per spin above this order, with the structure held.", "In the model this order is stable against every small turn, so no spiral, canting or other order lies lower."]}, "run_times": {"this_property": ["r²SCAN+U single point, 14 runs (spin-polarised): from 14 s (18 atoms, 48 k-points) to 37 s (36 atoms, 30 k-points) on 16 vCPUs (Intel Xeon), summing to 5.7 min.", "r²SCAN+U single point (18 atoms, 48 k-points, spin-polarised): 45 s on 4 vCPUs (Intel Xeon).", "UppASD, classical Heisenberg Monte Carlo temperature scan with the model's ground state and spin waves (2 spins and 10 couplings per cell, supercells of some thousands of spins): 19 s on 16 vCPUs (AMD EPYC).", "Together these used 99 vCPU-minutes."]}}